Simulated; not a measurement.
{"formula": "Ti2C", "space_group": "Fd-3m", "property": "surface energy and work function", "of": {"face": "(1 1 0)", "termination": "half a plane of Ti2C, with Ti2C at 1.47 Å and Ti2C at 3.00 Å beneath it as cut"}, "method": {"name": "r²SCAN on a slab", "program": "dft", "known_error": "In our r²SCAN tests, work functions were 0.2 eV too low on average and up to 0.7 (37 faces of 16 crystals), and five elements' mean surface energies within 21% of measurement; compounds' are untested."}, "notes": ["The surface stress is rough: in our test on one face of a metal, it went from 0.8 to 1.9 N/m with the mesh and the thickness.", "The cut leaves half of one plane on each side, and a face that ends in a whole plane can have very different values.", "The cut breaks 45.7 Ti–Ti (3.05 to 3.20 Å) and 11.4 Ti–C (2.10 Å) bonds per nm², for the two new faces together.", "The slab is bare and stoichiometric. A learned potential (PET-OMat) chose its cut and starting positions, from which r²SCAN relaxed it. A reconstruction may have been missed, and no other thickness was tried."], "structure": {"origin_choice": 2, "cell": {"a": 8.621}, "sites": [["Ti", "32e", 0.2437, 0.2437, 0.2437], ["C", "16c", 0, 0, 0]], "relaxed_in": "r²SCAN", "starting_structure": "a calculated one from the Materials Project", "slab": {"atoms": 48, "thickness_A": 12.2, "surface_cell": {"a": 6.1, "b": 8.62, "gamma": 90.0}}}, "values": {"surface_energy_J_per_m2": 3.03, "work_function_eV": 3.79, "tensile_surface_stress_averaged_over_directions_N_per_m": 1.2, "outer_atoms_move_out_from_slab_middle_A": {"Ti": -0.11, "C": -0.08}}, "ground_state": {"method": "r²SCAN", "program": "dft", "energy_above_hull_meV_per_atom": 5, "magnetic_order": "none"}, "notes_on_the_results": {"notes": ["Another cut of this face gives 3.12 J/m², as the mean of its two sides.", "Another cut of this face gives 3.03 J/m², as the mean of its two sides."]}, "run_times": {"this_property": ["The learned potential PET-OMat, screening and relaxations of candidate slabs, 3 runs (at most 112 atoms): from 39 s (1 face) to 3.3 min (8 faces) on 16 vCPUs (Intel Xeon), summing to 5.9 min.", "r²SCAN relaxation in a fixed cell, 6 runs (cell with vacuum): from 68 s (36 atoms, 36 k-points, 5 steps) to 8.0 min (72 atoms, 24 k-points, 5 steps) on 16 vCPUs (AMD EPYC), summing to 28 min.", "r²SCAN single point, 7 runs: from 25 s (36 atoms, 81 k-points, cell with vacuum) to 2.9 min (48 atoms, 63 k-points, cell with vacuum) on 16 vCPUs, summing to 10 min.", "r²SCAN single point, 3 runs (12 atoms): from 35 s (1,134 k-points) to 2.5 min (1,386 k-points) on 4 vCPUs, summing to 4.5 min.", "Together these used 12 vCPU-hours.", "These runs were for 6 cuts of its faces together."]}}